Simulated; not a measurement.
{"formula": "As3SeI7", "space_group": "Cm", "property": "one free layer's structure and bands, and the energy to peel it off the crystal", "method": {"name": "r²SCAN+rVV10, with HSE06 for the gap that is marked so", "program": "dft", "known_error": "In our tests its exfoliation energies lay within the wide scatter of measurements for three crystals and 35% under the one measurement for a fourth, the gaps of 11 monolayers were on average a fifth narrower than tunnelling spectra give on a substrate (which itself narrows them), and the ionisation energies of three dichalcogenides were within 0.15 eV of the usual values on a substrate, so that with the narrow gaps their affinities came out 0.4 to 0.6 eV too large, while wide-gap BN's ionisation energy was 1.5 eV too small. Those tests were all without HSE06."}, "notes": ["Here k is in the reciprocal vectors of the layer's cell.", "The layer is polar, so its ionisation energies and affinities are for its lower face and then its upper one, by the heights in its structure.", "The layer's other figures leave out spin–orbit coupling.", "The shortest contact between the crystal's layers is I–I.", "The layer was relaxed with about 14 Å of vacuum between its images, keeping its symmetry, and wasn't tested for distortions or unstable vibrations. Its cell is converged to about 0.3% by its stress, with any steps made between relaxations in fixed cells.", "The space group and the ground state are the bulk crystal's, as are the sizes of the errors in the later notes, though their warnings about the method hold for the layer too.", "The remaining notes are on the crystal's structure and ground state.", "The gap of a halide in r²SCAN+rVV10 is typically 25 to 35% too narrow, by our tests.", "With spin–orbit coupling a gap in r²SCAN+rVV10 is usually too narrow, so it needn't be nearer the real one than the gap without."], "caution": "Some of these results are doubtful; see the notes after them.", "values": {"exfoliation_energy_meV_per_Å2": 15.2, "exfoliation_energy_meV_per_atom": 79, "layer_band_gap_eV": 1.8, "layer_gap_is_direct": null, "layer_least_direct_gap_eV": 1.82, "layer_least_direct_gap_at": "Γ", "layer_band_gap_hse06_eV": 2.26, "layer_band_gap_with_spin_orbit_eV": 1.59, "layer_ionisation_energy_eV": [6.28, 6.2], "layer_electron_affinity_eV": [4.49, 4.41], "layer_step_in_vacuum_level_eV": 0.08, "layer_magnetic_order": "none", "layer_thickness_between_outermost_nuclei_Å": 3.52, "layer_strain_when_freed_percent": {"least": -0.4, "greatest": -0.1}, "layer_spacing_in_the_crystal_Å": 6.71, "shortest_contact_between_layers_Å": 3.94}, "structure": {"free_layer": {"layer_group_in_its_standard_setting": "cm11", "cell": {"a": 8.071, "b": 8.125, "gamma": 119.78}, "columns": ["element", "x", "y", "height_Å"], "atoms": [["As", 0.0021, 0.0042, -0.268], ["As", 0.0, 0.5294, 0.064], ["As", 0.5293, 0.5294, 0.064], ["Se", 0.835, 0.67, -1.394], ["I", 0.3213, 0.1496, -1.758], ["I", 0.8283, 0.1496, -1.758], ["I", 0.3312, 0.6625, -1.661], ["I", 0.1652, 0.8266, 1.7], ["I", 0.6614, 0.8266, 1.7], ["I", 0.6673, 0.3345, 1.705], ["I", 0.1643, 0.3286, 1.758]], "relaxed_in": "r²SCAN+rVV10"}, "bulk_crystal": {"cell": {"a": 14.154, "b": 8.08, "c": 9.731, "beta": 136.38}, "sites": [["As", "2a", 0, 0, 0], ["As", "4b", 0.2402, 0.2647, 0.9491], ["Se", "2a", 0.9201, 0, 0.1691], ["I", "2a", 0.0144, 0, 0.6966], ["I", "2a", 0.4327, 0, 0.2028], ["I", "2a", 0.5228, 0, 0.7126], ["I", "4b", 0.1833, 0.2459, 0.2211], ["I", "4b", 0.2635, 0.2481, 0.702]], "relaxed_in": "r²SCAN+rVV10", "starting_structure": "a calculated one from the Alexandria database"}}, "ground_state": {"method": "r²SCAN+rVV10", "program": "dft", "energy_above_hull_meV_per_atom": 20, "magnetic_order": "none"}, "notes_on_the_results": {"notes": ["The layer's gap comes out indirect, with its valence top at a point near k = (0.16, −0.08) and its conduction bottom at Γ, but by under 0.1 eV, too little for the method to settle.", "In HSE06, by the DFT code, at the same positions and without spin–orbit coupling or a dipole correction, the layer's gap is 2.26 eV, direct or nearly so. The crystal's gap in HSE06 is 2.02 eV.", "In the DFT code's r²SCAN+rVV10, with no dipole correction, the layer's gap is 1.59 eV with spin–orbit coupling and 1.80 eV without."]}, "run_times": {"this_property": ["r²SCAN+rVV10 single point, 12 runs (11 atoms): from 17 s (9 k-points, cell with vacuum) to 39 s (36 k-points) on 4 vCPUs (Intel Xeon), summing to 4.9 min.", "r²SCAN+rVV10 relaxation in a fixed cell, 4 runs (11 atoms, 9 k-points, cell with vacuum, 6 steps): 12 to 47 s each on 16 vCPUs (Intel Xeon), summing to 95 s.", "r²SCAN+rVV10 single point with band energies, 8 runs (11 atoms, 9 k-points, cell with vacuum): from 14 s (bands at 30 k-points) to 37 s (bands at 35 k-points) on 16 vCPUs, summing to 3.2 min.", "HSE06 single point with band energies (11 atoms, 9 k-points, bands at 2 k-points, cell with vacuum): 51 s on 32 vCPUs (Intel Xeon).", "HSE06 single point with band energies (11 atoms, 3×3×3 k-mesh, bands at 7 k-points): 46 s on 16 vCPUs (Intel Xeon).", "r²SCAN+rVV10+SOC single point with band energies, 2 runs (11 atoms, 9 k-points, cell with vacuum): 34 s (with a search for the band edges over many further k-points) and 76 s (bands at 11 k-points) on 16 vCPUs.", "Together these used 2.7 vCPU-hours."]}}